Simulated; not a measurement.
{"formula": "V3W3Sn2", "space_group": "R32", "property": "relaxed structure and formation energy", "method": {"name": "r²SCAN", "program": "our DFT code", "known_error": "On alloys and other crystals with few anions or none in our tests, it missed measured formation enthalpies by 0.05 eV per atom and volumes by 1.5% on average. Its competing phases and elements may have used any of our builds. Put on one zero, their energies agreed within 0.13 meV per atom in nine of ten, but about one magnetic run in fifty ended in another state."}, "notes": ["A learned potential took the relaxation's first steps, and DFT finished it. No distortion of lower symmetry was looked for, except any that an order of spins or orbitals brings, so the crystal may be unstable against one.", "The values with spin–orbit coupling rest on a further run, with no atom moved. All the others leave it out. In our tests on six compounds, our DFT code and VASP differed by 0.01 eV per atom on average in the coupling's effect on the formation energy.", "The hull is built from a list of measured and predicted phases of these elements, in the same method. Most of those were relaxed by a learned potential and then loosely by DFT, which in a few left the potential's cell as it was.", "In our tests the cohesive energies of 22 transition metals missed by 0.4 eV per atom on average, and a compound carries its elements' errors in proportion.", "The states at the Fermi level are averaged over about 0.1 eV.", "The formation energy is relative to bcc V, bcc W and grey Sn.", "Our list of phases has no other structure of this formula, so none was compared.", "r²SCAN puts grey tin, the reference for Sn, about 0.1 eV per atom too far below white tin, the metal (against the real difference in Mehl et al., arXiv:2010.07168). So a metal's formation energy can be about 0.1 eV too high for each Sn atom, as our fit to measured intermetallics also finds, with a wide scatter. That changes its energy above the hull only where elemental Sn is a competing phase."], "structure": {"cell": {"a": 7.115, "c": 8.628}, "sites": [["V", "9d", 0.2625, 0, 0], ["W", "9e", 0.7583, 0, 0.5], ["Sn", "6c", 0, 0, 0.2343]], "relaxed_in": "r²SCAN", "before_relaxation": {"source": "a guess, made by putting other elements into a structure that a learned potential had relaxed, and scaling its cell", "space_group": "R32", "cell": {"a": 7.155, "c": 8.755}, "sites": [["V", "9d", 0.2529, 0, 0], ["W", "9e", 0.7512, 0, 0.5], ["Sn", "6c", 0, 0, 0.2441]]}}, "values": {"formation_energy_eV_per_atom": 0.035, "energy_above_hull_meV_per_atom": 145, "cohesive_energy_eV_per_atom": 5.52, "band_gap_eV": 0.0, "states_at_fermi_level_per_eV_per_atom": 0.44, "unenhanced_sommerfeld_coefficient_mJ_per_K2_per_mol_of_atoms": 1.04, "density_g_per_cm3": 12.4, "volume_Å3_per_atom": 15.76, "magnetic_order": "none", "formation_energy_with_spin_orbit_eV_per_atom": 0.047, "band_gap_with_spin_orbit_eV": 0.0, "states_at_fermi_level_with_spin_orbit_per_eV_per_atom": 0.45, "dimensions_of_bonding": 3, "is_polar": false, "nearest_neighbours_Å": {"V–W": 2.51, "V–Sn": 2.75}, "neighbours": {"V": "6 W (2 at 2.51, 2 at 2.98 and 2 at 3.15 Å), 4 Sn (2 at 2.75 and 2 at 2.79 Å) and 4 V (2 at 3.01 and 2 at 3.24 Å)", "W": "6 V (2 at 2.51, 2 at 2.98 and 2 at 3.15 Å, the nearest two 179° apart), 4 Sn (2 at 2.82 and 2 at 2.87 Å) and 4 W (2 at 2.98 and 2 at 3.09 Å)", "Sn": "6 V (3 at 2.75 and 3 at 2.79 Å) and 6 W (3 at 2.82 and 3 at 2.87 Å) [icosahedron]"}, "lowest_mixture_of_other_formulas": [{"formula": "V2W7", "space_group": "P-3m1", "share_of_atoms": 0.482, "formation_energy_eV_per_atom": -0.087, "structure_is_by_analogy": true}, {"formula": "V2Sn", "space_group": "I4/mmm", "share_of_atoms": 0.402, "formation_energy_eV_per_atom": -0.17, "structure_is_from": "OQMD"}, {"formula": "Sn", "share_of_atoms": 0.116}], "energy_above_that_mixture_meV_per_atom": 145}, "notes_on_the_results": {"notes": ["No lower state came from starting with parallel or opposed spins."]}, "run_times": {"relaxation_and_ground_state": ["The learned potential PET-OMat, first guess at the structure, which DFT may not use (8 atoms): 11 s on 4 vCPUs (AMD EPYC).", "Our DFT code, r²SCAN single point, 8 runs: from 9 s (8 atoms, 256 k-points, light settings) to 34 s (8 atoms, 256 k-points, spin-polarised, light settings) on 4 vCPUs (AMD EPYC), summing to 2.5 min.", "Our DFT code, r²SCAN single point, 3 runs (16 atoms, 128 k-points, spin-polarised, light settings): 20 to 23 s each on 16 vCPUs (AMD EPYC), summing to 66 s.", "Our DFT code, r²SCAN relaxation (8 atoms, 500 k-points, 5 steps): 12 s on 16 vCPUs (AMD EPYC).", "Our DFT code, r²SCAN single point with band energies (8 atoms, 500 k-points, bands at 213 k-points): 11 s on 16 vCPUs (AMD EPYC).", "Our DFT code, r²SCAN single point with density of states (8 atoms, 128 k-points, 1,024-point k-mesh for the density of states): 20 s on 4 vCPUs (AMD EPYC).", "Our DFT code, r²SCAN+SOC single point with density of states (8 atoms, 128 k-points, 1,024-point k-mesh for the density of states): 24 s on 16 vCPUs (AMD EPYC).", "Together these used 42 vCPU-minutes."]}}